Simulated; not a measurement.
{"formula": "DyPo", "space_group": "Fm-3m", "property": "electron–phonon coupling and superconductivity", "method": {"name": "An attempt at harmonic phonons and their coupling to the electrons by linear response in r²SCAN, without spin–orbit coupling", "program": "our DFT code", "known_error": "In our tests, several metals that have been made had an imaginary phonon in PBEsol, and of the 48 that didn't, three had one in r²SCAN."}, "notes": ["The second relaxation and the linear response have no dispersion forces.", "The remaining notes are on the crystal's structure and ground state.", "A real form can lie above another if it is made at high pressure or temperature. DFT can also misrank two forms, as r²SCAN puts rutile above anatase, and hcp Co above bcc.", "Nearly all the compounds of Po from which the hull is built are copies of like elements' compounds, so a missing competing phase is likelier than usual.", "Dy is calculated as trivalent, with its 4f electrons held in the core, so their moment and levels are left out. Its PAW file is pslibrary's, regenerated with an added f projector that was set by agreement with VASP.", "The ground state's values with spin–orbit coupling are our DFT code's without it, plus the changes that VASP finds in r²SCAN, since our DFT code can't add it with our PAW files that hold 4f electrons in the core."], "structure": {"cell": {"a": 6.268}, "sites": [["Dy", "4a", 0, 0, 0], ["Po", "4b", 0.5, 0.5, 0.5]], "relaxed_in": "r²SCAN+rVV10", "starting_structure": "a measured one from the Crystallography Open Database"}, "values": {"electron_phonon_coupling_lambda": null, "superconducting_temperature_without_4f_moments_K": null}, "ground_state": {"method": "r²SCAN+rVV10", "program": "our DFT code", "energy_above_hull_meV_per_atom": 74, "magnetic_order_without_4f_moments": "none"}, "notes_on_the_results": {"notes": ["No value is given. In r²SCAN it has an imaginary harmonic phonon, of 4.6i meV at q = (1, 0, 0) in the reciprocal axes of the cell that is given. The crystal may distort, or be held by its atoms' own motion, or the functional may be wrong. A mode this small can also come from too few k-points. In that phonon, Dy has 66% of the atoms' mean square displacement and Po 34%. Of the mean square motion between Dy and its nearest neighbours (Po), 1% is along the bonds and the rest across them. There were 2 runs, in which the phonons' mesh, the k-points and the Fermi surface's mesh stood for supercells of the following widths. At 13, 40 and 98 Å, a calculated phonon was imaginary, at 1.2i meV. At 18, 36 and 116 Å, a calculated phonon was imaginary, at 4.6i meV. For the linear response, the crystal was first relaxed again in r²SCAN, where its volume is 1.7% larger. Spin–orbit coupling is left out, which may matter with Po.", "The remaining notes are on the crystal's structure and ground state.", "The crystal lies 74 meV per atom above another structure of this formula, one built by analogy with a form of YTe, in space group P-6m2."]}, "run_times": {"this_property": ["Our DFT code, r²SCAN single point (2 atoms, 5×5×5 k-mesh): 1 s on 4 vCPUs (AMD EPYC).", "Our DFT code, r²SCAN relaxation, 2 runs (2 atoms): 4 s (15×15×15 k-mesh, 2 steps) and 8 s (11×11×11 k-mesh, 8 steps) on 4 vCPUs (AMD EPYC).", "Our DFT code, r²SCAN DFPT electron–phonon coupling with its ground state, Boltzmann resistivity and Eliashberg equations, stopped early after an imaginary phonon (2 atoms, 9×9×9 k-mesh, 3×3×3 q-mesh): 3.4 min on 16 vCPUs (AMD EPYC).", "Our DFT code, r²SCAN DFPT electron–phonon coupling with its ground state, Boltzmann resistivity and Eliashberg equations, stopped early after an imaginary phonon (2 atoms, 8×8×8 k-mesh, 4×4×4 q-mesh): 77 s on 16 vCPUs (Intel Xeon).", "Together these used 76 vCPU-minutes."]}}